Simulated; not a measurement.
{"material": "amorphous SiO₂/largely crystalline HfO₂ with an oxide layer of 75% Sn and 25% Sr", "family": "dipole layers between amorphous silica and largely crystalline hafnia", "design": {"dopant": "Sr", "codopant": "Sn", "share": 75}, "added_cations_1e14_per_cm2": {"Sn": 5.44, "Sr": 1.81}, "method": "Learned potentials made this structure. NEP89 quenched the two films, and PET-MAD relaxed them, and then, with every mass set to 25 u, melted the middle of the stack at 5000 K, held it at 3200 K for 4.5 ps, cooled it to 1400 K in 9 ps and then to 100 K, and relaxed it. r²SCAN at 500 eV (PAW, Γ point, dipole correction) then relaxed it for up to 12 steps, towards 0.12 eV/Å. Atoms tagged 0 stayed where the potentials put them, and those tagged 2 moved as one body. The undoped stacks' and crystalline oxides' values were calculated beforehand in the DFT code, with the same PAW files. A threshold shift is the vacuum step of a blank, which is the same stack with a layer of HfO₂, less this stack's.", "check_against_measurements": "This method missed its check: for six elements, differences between mean shifts were 0.32 V off, where 0.25 was allowed and predicting no change gives 0.44. That supports a large change's direction, and not its size. The other quantities are unchecked. No measured shift was compared for Sn. Measured with Sr alone, in other stacks: the most negative of five caps of unknown dose (Kirsch et al., Applied Physics Letters, 2008), whose shifts were 0.25 to 0.6 V in size (Sivasubramani et al., VLSI Symposium 2007).", "limits": "There is no silicon channel, gate metal or fixed charge, and the layer was put at the interface by hand. The potentials have no explicit long-range electrostatics. PET-MAD's energies favour large dipoles more than r²SCAN's do, so it probably exaggerates differences between layers. The slab's free faces can set its gap. The melt's height is fixed by an assumed volume for each oxide, which the added thickness mostly repeats.", "note": "This is one small glass. Its step scatters from glass to glass by 0.6 to 1.2 V, depending on the layer, so only the mean of many is a prediction. A state's shares are as the DFT code divides it among the atoms, and another division would give other shares.", "zero_of_the_shifts": "The blank only adds HfO₂ to HfO₂, which should shift nothing, yet its vacuum step lies 0.26 ± 0.05 V from that of the stack with no layer, for an unknown cause. So the zero of these shifts is unsure by about that much, and those from the blank were mostly more negative than the measured ones.", "threshold_shift_of_all_cells_V": {"mean": -0.288, "standard_error": 0.073, "cells": 123, "mean_from_the_stack_with_no_layer": -0.022}, "r2SCAN": {"vacuum_step_hafnia_less_silica_eV": -0.602, "slab_gap_eV": 2.506, "highest_filled_state_shares": {"O": 0.95, "Si": 0.04, "Hf": 0.0, "Sn": 0.0, "Sr": 0.01}, "lowest_empty_state_shares": {"O": 0.59, "Si": 0.03, "Hf": 0.03, "Sn": 0.34, "Sr": 0.01}, "threshold_shift_V": 0.055, "largest_force_left_eV_per_angstrom": 0.076, "dopants": {"Sn": {"effective_coordination_number": 4.25, "oxygen_bond_angstrom": 1.974, "share_of_its_oxygens_on_Si": 0.39, "share_of_its_oxygens_on_Hf": 0.57}, "Sr": {"effective_coordination_number": 4.13, "oxygen_bond_angstrom": 2.519, "share_of_its_oxygens_on_Si": 0.5, "share_of_its_oxygens_on_Hf": 0.5}}, "Si_O_Si_bridges": 43, "oxygens_on_one_Si": 10, "O_O_bonds": 0}, "structure_from_the_learned_potentials": {"cell_angstrom": [10.5, 10.5, 29.0], "elements": "O O Si Si O O O O O Si O O O Si Si Si O O Si O Si O O Si O Si O Si O O O O O O O Si Si O Si O Si Si Si O O O Si Si O Si O O O O Si O O Si O O O O O O Si O O O O O Si O Hf O O O O Hf Hf Hf O O O O O Hf O Hf O Hf O O O O Hf Hf O O Hf O O O Hf Hf Hf O O O O Hf O O Hf O O Hf Hf O O O O O O O O Hf O Hf O O O O Hf O O O Hf Hf O Hf O O Hf O O O Sn O O O O O O Sn Sr O Sn Sn O Sn O O O Sr O Sn", "tags": "0101110001010011111010110011101101100000001000010100000110111011010100112212122211112121211122221212111212221122211211221221111211121221222112121111111111111111111111", "positions_angstrom": [[4.548, 9.423, 6.15], [9.928, 3.611, 9.113], [1.286, 8.733, 8.759], [0.682, 2.701, 9.599], [6.006, 2.747, 12.685], [3.012, 1.29, 10.54], [8.358, 1.677, 8.32], [8.595, 7.397, 7.613], [8.01, 4.345, 7.425], [4.838, 7.328, 9.742], [7.079, 8.586, 5.66], [0.315, 2.242, 11.13], [4.397, 6.359, 8.537], [4.321, 5.8, 7.04], [5.707, 10.07, 10.395], [3.26, 0.467, 11.894], [9.245, 8.495, 10.136], [0.53, 4.552, 12.396], [0.822, 6.062, 12.863], [0.946, 1.65, 8.302], [9.378, 7.277, 9.043], [2.76, 8.645, 8.071], [6.019, 0.98, 9.622], [5.551, 3.863, 11.613], [8.089, 6.135, 5.434], [7.242, 4.876, 6.08], [7.086, 9.639, 11.048], [3.456, 2.588, 9.665], [4.703, 10.272, 11.671], [6.336, 0.711, 5.178], [5.008, 8.926, 9.472], [2.415, 6.183, 13.085], [6.229, 2.314, 7.217], [7.817, 6.905, 12.276], [4.678, 7.344, 13.449], [0.662, 1.818, 6.691], [0.393, 9.435, 6.084], [3.767, 2.085, 8.152], [6.037, 2.273, 5.62], [2.039, 2.406, 6.115], [8.977, 3.139, 7.889], [6.831, 1.205, 8.218], [10.424, 3.006, 12.564], [0.237, 0.528, 5.785], [6.647, 10.227, 7.597], [4.456, 2.57, 5.479], [3.451, 2.866, 6.734], [10.5, 8.702, 11.202], [1.895, 8.942, 5.642], [3.868, 6.397, 12.43], [9.952, 2.892, 6.606], [6.951, 3.549, 5.108], [3.434, 4.455, 7.016], [9.718, 8.455, 5.491], [8.378, 7.651, 6.026], [4.726, 3.347, 10.32], [2.112, 3.506, 9.671], [3.227, 8.516, 6.497], [2.048, 10.092, 12.513], [4.632, 4.968, 12.352], [3.549, 1.387, 13.246], [3.613, 6.975, 6.17], [6.962, 4.61, 11.244], [6.317, 6.863, 10.126], [6.135, 9.835, 6.099], [8.753, 6.015, 9.856], [0.512, 7.299, 8.935], [0.413, 7.253, 11.84], [0.296, 9.447, 7.697], [5.799, 5.492, 6.474], [7.502, 6.11, 10.883], [1.209, 9.335, 10.261], [1.64, 0.209, 22.362], [5.474, 8.963, 21.883], [6.762, 7.313, 20.212], [0.271, 0.213, 23.835], [1.166, 5.578, 18.027], [9.477, 1.958, 23.462], [1.639, 7.209, 22.361], [9.477, 8.957, 23.465], [6.521, 3.826, 20.288], [4.034, 5.176, 18.363], [0.196, 1.643, 17.935], [5.736, 3.285, 18.009], [5.52, 7.212, 23.841], [6.855, 9.094, 15.866], [8.331, 0.208, 23.891], [0.198, 5.34, 19.762], [2.751, 1.959, 22.079], [7.727, 3.837, 17.908], [1.466, 3.71, 20.21], [3.848, 1.916, 19.412], [0.272, 7.212, 23.836], [8.331, 3.709, 23.889], [4.224, 8.957, 23.466], [6.888, 7.209, 22.367], [1.653, 8.656, 18.11], [0.224, 5.465, 21.878], [3.094, 9.512, 16.822], [7.999, 1.959, 22.079], [3.14, 7.394, 16.549], [6.693, 8.801, 17.977], [5.76, 2.006, 19.713], [1.639, 3.709, 22.362], [2.697, 6.75, 18.449], [8.331, 7.208, 23.892], [5.52, 0.211, 23.84], [8.0, 5.46, 22.078], [2.668, 0.702, 15.884], [5.461, 8.981, 19.648], [8.002, 8.958, 22.079], [5.52, 3.711, 23.841], [4.223, 5.458, 23.467], [9.239, 9.464, 19.018], [4.147, 9.83, 18.436], [4.224, 1.958, 23.468], [4.207, 3.518, 16.808], [1.594, 7.11, 20.23], [0.225, 8.963, 21.879], [5.473, 5.464, 21.884], [2.396, 2.994, 17.412], [0.271, 3.71, 23.834], [3.079, 3.71, 23.889], [5.209, 2.181, 15.62], [9.795, 9.554, 12.389], [8.163, 7.464, 18.516], [8.444, 3.867, 16.15], [6.889, 0.208, 22.368], [6.427, 0.17, 20.248], [9.372, 4.247, 18.9], [1.069, 9.317, 15.233], [3.079, 0.208, 23.89], [0.52, 8.888, 19.759], [0.224, 1.964, 21.877], [2.753, 8.959, 22.075], [1.424, 0.188, 20.143], [9.476, 5.459, 23.464], [6.888, 3.709, 22.367], [5.473, 1.964, 21.883], [1.875, 2.054, 19.174], [9.628, 7.102, 19.786], [3.078, 7.209, 23.889], [5.541, 5.608, 19.671], [2.752, 5.459, 22.077], [4.277, 7.289, 19.7], [9.271, 7.406, 16.886], [9.028, 0.629, 17.985], [0.775, 2.264, 13.833], [8.38, 8.448, 14.485], [6.584, 7.078, 15.679], [8.934, 3.129, 13.02], [7.664, 1.873, 18.602], [0.072, 6.286, 14.326], [1.649, 0.54, 14.231], [7.628, 4.744, 14.061], [7.012, 5.754, 18.256], [4.663, 6.913, 15.377], [5.447, 1.314, 13.931], [4.813, 9.164, 15.736], [7.883, 8.951, 12.645], [8.359, 10.37, 16.337], [4.349, 4.968, 15.496], [6.646, 10.22, 13.944], [0.363, 3.826, 16.362], [3.795, 7.085, 10.963], [10.134, 8.002, 15.264]]}, "structure_after_r2SCAN": {"cell_angstrom": [10.5, 10.5, 29.0], "elements": "O O Si Si O O O O O Si O O O Si Si Si O O Si O Si O O Si O Si O Si O O O O O O O Si Si O Si O Si Si Si O O O Si Si O Si O O O O Si O O Si O O O O O O Si O O O O O Si O Hf O O O O Hf Hf Hf O O O O O Hf O Hf O Hf O O O O Hf Hf O O Hf O O O Hf Hf Hf O O O O Hf O O Hf O O Hf Hf O O O O O O O O Hf O Hf O O O O Hf O O O Hf Hf O Hf O O Hf O O O Sn O O O O O O Sn Sr O Sn Sn O Sn O O O Sr O Sn", "tags": "0101110001010011111010110011101101100000001000010100000110111011010100112212122211112121211122221212111212221122211211221221111211121221222112121111111111111111111111", "positions_angstrom": [[4.548, 9.423, 6.15], [9.937, 3.623, 9.098], [1.286, 8.733, 8.759], [0.708, 2.732, 9.578], [6.052, 2.757, 12.611], [3.08, 1.353, 10.552], [8.358, 1.677, 8.32], [8.595, 7.397, 7.613], [8.01, 4.345, 7.425], [4.868, 7.347, 9.718], [7.079, 8.586, 5.66], [0.38, 2.309, 11.122], [4.397, 6.359, 8.537], [4.321, 5.8, 7.04], [5.724, 10.072, 10.367], [3.328, 0.505, 11.886], [9.279, 8.522, 10.117], [0.783, 4.622, 12.352], [0.96, 6.141, 12.843], [0.946, 1.65, 8.302], [9.383, 7.288, 9.044], [2.76, 8.645, 8.071], [6.011, 1.0, 9.613], [5.57, 3.91, 11.601], [8.089, 6.135, 5.434], [7.242, 4.876, 6.08], [7.116, 9.635, 10.98], [3.49, 2.638, 9.656], [4.733, 10.251, 11.651], [6.336, 0.711, 5.178], [5.018, 8.943, 9.43], [2.531, 6.379, 13.14], [6.229, 2.314, 7.217], [7.854, 6.996, 12.275], [4.891, 7.407, 13.357], [0.662, 1.818, 6.691], [0.393, 9.435, 6.084], [3.767, 2.085, 8.152], [6.037, 2.273, 5.62], [2.039, 2.406, 6.115], [8.977, 3.139, 7.889], [6.831, 1.205, 8.218], [10.546, 3.132, 12.535], [0.237, 0.528, 5.785], [6.647, 10.227, 7.597], [4.456, 2.57, 5.479], [3.451, 2.866, 6.734], [10.542, 8.752, 11.173], [1.895, 8.942, 5.642], [3.972, 6.464, 12.427], [9.952, 2.892, 6.606], [6.951, 3.549, 5.108], [3.434, 4.455, 7.016], [9.718, 8.455, 5.491], [8.378, 7.651, 6.026], [4.761, 3.425, 10.277], [2.136, 3.541, 9.622], [3.227, 8.516, 6.497], [2.089, 10.181, 12.504], [4.609, 4.974, 12.355], [3.648, 1.426, 13.23], [3.613, 6.975, 6.17], [6.965, 4.693, 11.274], [6.357, 6.908, 10.094], [6.135, 9.835, 6.099], [8.774, 6.036, 9.875], [0.512, 7.299, 8.935], [0.472, 7.32, 11.843], [0.296, 9.447, 7.697], [5.799, 5.492, 6.474], [7.524, 6.174, 10.901], [1.252, 9.364, 10.239], [2.005, 0.466, 22.295], [5.84, 9.221, 21.816], [7.112, 7.576, 20.156], [0.637, 0.47, 23.768], [1.523, 5.824, 17.96], [9.842, 2.216, 23.395], [2.004, 7.467, 22.294], [9.842, 9.215, 23.398], [6.859, 4.078, 20.193], [4.403, 5.397, 18.309], [0.517, 1.873, 17.855], [6.102, 3.415, 17.89], [5.885, 7.47, 23.774], [7.138, 9.324, 15.829], [8.697, 0.466, 23.824], [0.564, 5.589, 19.702], [3.117, 2.216, 22.012], [8.065, 4.066, 17.908], [1.832, 3.971, 20.14], [4.172, 2.182, 19.322], [0.638, 7.469, 23.769], [8.697, 3.967, 23.822], [4.589, 9.215, 23.399], [7.254, 7.467, 22.3], [2.017, 8.882, 18.053], [0.59, 5.722, 21.811], [3.422, 9.743, 16.784], [8.365, 2.217, 22.012], [3.482, 7.621, 16.484], [7.017, 9.018, 17.917], [6.088, 2.246, 19.648], [2.005, 3.967, 22.294], [3.051, 6.982, 18.392], [8.696, 7.466, 23.825], [5.885, 0.468, 23.773], [8.366, 5.718, 22.011], [2.794, 0.86, 15.841], [5.8, 9.24, 19.585], [8.368, 9.216, 22.012], [5.886, 3.968, 23.774], [4.589, 5.716, 23.4], [9.596, 9.692, 18.91], [4.507, 10.106, 18.358], [4.59, 2.215, 23.401], [4.521, 3.734, 16.794], [1.96, 7.359, 20.16], [0.59, 9.221, 21.812], [5.839, 5.721, 21.817], [2.694, 3.239, 17.341], [0.637, 3.968, 23.767], [3.444, 3.967, 23.822], [5.378, 2.327, 15.556], [9.849, 9.669, 12.299], [8.497, 7.694, 18.498], [8.72, 4.054, 16.13], [7.254, 0.466, 22.301], [6.765, 0.416, 20.175], [9.751, 4.507, 18.818], [1.227, 9.422, 15.16], [3.445, 0.466, 23.823], [0.868, 9.136, 19.694], [0.59, 2.221, 21.81], [3.118, 9.217, 22.008], [1.776, 0.43, 20.069], [9.841, 5.716, 23.396], [7.253, 3.967, 22.3], [5.838, 2.222, 21.816], [2.196, 2.299, 19.114], [9.991, 7.352, 19.728], [3.444, 7.466, 23.822], [5.888, 5.874, 19.637], [3.117, 5.717, 22.01], [4.63, 7.544, 19.62], [9.529, 7.592, 16.827], [9.349, 0.868, 17.904], [0.844, 2.355, 13.806], [8.607, 8.665, 14.431], [6.863, 7.303, 15.627], [9.062, 3.378, 12.954], [8.067, 2.122, 18.646], [0.202, 6.33, 14.303], [1.741, 0.653, 14.218], [7.663, 4.813, 14.122], [7.344, 5.982, 18.22], [4.967, 7.109, 15.302], [5.537, 1.368, 13.915], [5.097, 9.435, 15.624], [7.963, 9.048, 12.594], [8.582, 10.672, 16.272], [4.802, 5.146, 15.435], [6.845, 10.371, 13.853], [0.641, 4.061, 16.319], [3.842, 7.109, 10.948], [10.332, 8.09, 15.158]]}, "run_times": ["melt and quench of 2 cells with the learned potential PET-MAD, 64 runs (166 atoms): 2,169 to 5,450 s each on 4 vCPUs (AMD EPYC, Intel Xeon).", "r²SCAN relaxation, 127 runs (166 atoms): 110 to 1,096 s each on 16 vCPUs (AMD EPYC, Intel Xeon).", "HSE06 single point, 4 runs (166 atoms): 696 to 1,161 s each on 16 vCPUs (Intel Xeon)."]}